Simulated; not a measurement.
{"formula": "Na3H2Cl", "space_group": "P-3m1", "property": "Bader charges", "method": {"name": "r²SCAN, with Bader's analysis of the density", "program": "our DFT code", "known_error": "In our tests on over 100 crystals, our DFT code's and VASP's mean charges of an element differed by 0.01 e in the median, and by about 0.3 e at most, in perchlorates, where our DFT code's match a calculation with all the electrons."}, "notes": ["A Bader charge is not an oxidation state: in a salt it's usually smaller, and in an alloy it also counts how the atoms share the space.", "Our own script averages the atoms' charges, and gives any maximum of the density on a bond between two like atoms of a non-metal or metalloid to those atoms.", "The remaining notes are on the crystal's structure and ground state.", "The gap in r²SCAN is typically 20 to 30% too narrow, by our tests."], "values": {"mean_charges_e": {"Na": 0.85, "H": -0.83, "Cl": -0.89}, "mean_basin_volumes_Å3": {"Na": 9.9, "H": 20.3, "Cl": 31.6}}, "structure": {"cell": {"a": 3.637, "c": 8.894}, "sites": [["Na", "1a", 0, 0, 0], ["Na", "2d", "1/3", "2/3", 0.3056], ["H", "2d", "1/3", "2/3", 0.8477], ["Cl", "1b", 0, 0, 0.5]], "relaxed_in": "r²SCAN", "starting_structure": "a calculated one from the Open Quantum Materials Database"}, "ground_state": {"method": "r²SCAN", "program": "our DFT code", "energy_above_hull_meV_per_atom": 38, "magnetic_order": "none"}, "run_times": {"this_property": ["Our DFT code, r²SCAN single point with Bader charges (6 atoms, 450 k-points): 9 s on 4 vCPUs (Intel Xeon)."]}}